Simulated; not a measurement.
{"formula": "MnZr(AsO4)2", "space_group": "I-4m2", "property": "orbital make-up of the electronic states", "method": {"name": "r²SCAN+U (U = 1.7 eV on Mn), with Löwdin's projections of the states", "program": "our DFT code", "known_error": "In our tests on eleven compounds of Cr to Ni, VASP's U, which acts on other orbitals than our DFT code's, gave the d states 1 to 9 points more of the valence edge, in one made the lowest empty state another band's, and moved the d states' centre up by up to 0.4 eV and the anion's p down by up to 0.6 in the five where those were compared, while another choice of orbitals often changes a share by 10 to 60% of itself."}, "notes": ["Our DFT code projects the states on free atoms' orbitals, made orthogonal by Löwdin's method, and our own script averages over energy, so counts and shares are approximate.", "A shell's centre is the mean energy of the middle 80% of its filled states, over all its element's atoms, and its marks are the means around their 10% and 90% points. Its count includes its share of the bonds, so a formally empty shell has one too.", "What a shell has below the lowest energy that is counted, as in the 2s bands of N, O and F, is left out, so its count can be short.", "Energies are from the valence-band top, and states are counted down to −12 eV, or −17 for As 4s. A shell may have gaps between its marks, so its centre is a mean and needn't be a level. Weight in a distant band can pull a mark far out, and the centre too.", "The U lowers the filled states of the shell that it acts on and raises the empty ones, so these figures depend on its size.", "The shares of the highest filled and the lowest empty state are means over any states that are degenerate with them. Those within 0.3 eV can differ, since a flatter band nearby can outweigh that state.", "The rest of the states lies in shells that aren't named, such as most elements' outer s, or in no orbital, as between the atoms. At the lowest empty state it is so large that the named shells are a poor description. Most metals' empty p shells aren't projected on, so their neighbours' counts and shares take in part of that weight.", "The remaining notes are on the crystal's structure and ground state.", "In our tests on oxides of divalent Mn or Ni, the gap in r²SCAN with a U was mostly too narrow, by up to 1.8 eV.", "r²SCAN+U can choose the wrong magnetic order, or give one to a crystal that really has none."], "structure": {"cell": {"a": 6.79, "c": 6.148}, "sites": [["Mn", "2a", 0, 0, 0], ["Zr", "2c", 0, 0.5, 0.25], ["As", "2b", 0, 0, 0.5], ["As", "2d", 0, 0.5, 0.75], ["O", "8i", 0.191, 0, 0.6742], ["O", "8i", 0.3173, 0, 0.0628]], "relaxed_in": "r²SCAN+U (U = 1.7 eV on Mn)", "starting_structure": "a calculated one from the Alexandria database"}, "values": {"filled_shells": {"Mn 3d": {"electrons_per_atom": 5.1, "centre_eV": -1.67, "lower_mark_eV": -4.3, "upper_mark_eV": -0.3}, "Zr 4d": {"electrons_per_atom": 1.7, "centre_eV": -4.62, "lower_mark_eV": -7.5, "upper_mark_eV": -2.3}, "As 4s": {"electrons_per_atom": 0.5, "centre_eV": -9.54, "lower_mark_eV": -10.1, "upper_mark_eV": -7.8}, "As 4p": {"electrons_per_atom": 1.2, "centre_eV": -5.92, "lower_mark_eV": -6.9, "upper_mark_eV": -3.6}, "O 2p": {"electrons_per_atom": 5.0, "centre_eV": -3.6, "lower_mark_eV": -7.0, "upper_mark_eV": -1.6}}, "shares_within_0.3_eV_of_the_valence_band_top_percent": {"Mn 3d": 61, "O 2p": 32, "As 4p": 1, "As 4s": 1, "Zr 4d": 1, "the rest": 5}, "shares_within_0.3_eV_of_the_conduction_band_bottom_percent": {"As 4s": 29, "Zr 4d": 19, "O 2p": 19, "Mn 3d": 1, "As 4p": 1, "the rest": 32}, "shares_of_the_highest_filled_state_percent": {"Mn 3d": 60, "O 2p": 33, "As 4p": 1, "the rest": 5}, "shares_of_the_lowest_empty_state_percent": {"As 4s": 29, "O 2p": 19, "Zr 4d": 10, "Mn 3d": 1, "the rest": 41}}, "ground_state": {"method": "r²SCAN+U", "program": "our DFT code", "energy_above_hull_meV_per_atom": 0, "magnetic_order": "antiferromagnetic"}, "run_times": {"this_property": ["Our DFT code, r²SCAN+U single point with density of states (24 atoms, 75 k-points, 726-point k-mesh for the density of states, spin-polarised): 2.2 min on 16 vCPUs (AMD EPYC)."]}}